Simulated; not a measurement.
{"formula": "KPaCl6", "space_group": "C2/m", "property": "Bader charges", "method": {"name": "r²SCAN+rVV10, with Bader's analysis of the density", "program": "our DFT code", "known_error": "In our tests on over 100 crystals, our DFT code's and VASP's mean charges of an element differed by 0.01 e in the median, and by about 0.3 e at most, in perchlorates, where our DFT code's match a calculation with all the electrons."}, "notes": ["A Bader charge is not an oxidation state: in a salt it's usually smaller, and in an alloy it also counts how the atoms share the space.", "Our own script averages the atoms' charges, and gives any maximum of the density on a bond between two like atoms of a non-metal or metalloid to those atoms.", "The values leave out spin–orbit coupling.", "The remaining notes are on the crystal's structure and ground state.", "Few compounds of Pa have been made, so a missing competing phase is likelier than usual.", "Where empty 5f levels set the gap, that in r²SCAN+rVV10 can be far narrower than a hybrid functional's, and we haven't tested it against measurement.", "With spin–orbit coupling a gap in r²SCAN+rVV10 is usually too narrow, so it needn't be nearer the real one than the gap without."], "caution": "The crystal's structure or ground state is in some doubt; see the notes after the results.", "values": {"mean_charges_e": {"K": 0.9, "Pa": 2.67, "Cl": -0.59}, "mean_basin_volumes_Å3": {"K": 23.4, "Pa": 17.5, "Cl": 34.3}}, "structure": {"cell": {"a": 7.754, "b": 10.278, "c": 6.363, "beta": 102.75}, "sites": [["K", "2a", 0, 0, 0], ["Pa", "2d", 0, 0.5, 0.5], ["Cl", "4i", 0.2171, 0, 0.6402], ["Cl", "8j", 0.1359, 0.3277, 0.7754]], "relaxed_in": "r²SCAN+rVV10", "starting_structure": "a calculated one from the Alexandria database"}, "ground_state": {"method": "r²SCAN+rVV10", "program": "our DFT code", "energy_above_hull_meV_per_atom": 0, "magnetic_order": "none"}, "notes_on_the_results": {"notes": ["The remaining notes are on the crystal's structure and ground state.", "The crystal's relaxation moved far from the starting structure.", "The crystal's strongest bonds, judged by their lengths, formed layers before its relaxation, and now form a three-dimensional network."]}, "run_times": {"this_property": ["Our DFT code, r²SCAN+rVV10 single point with Bader charges (8 atoms, 160 k-points): 35 s on 4 vCPUs (Intel Xeon)."]}}